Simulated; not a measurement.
{"series": "On fluorinated wurtzite ZnO(10-10), with 11.9 F per nm², one Zn atom takes one Br after another", "what_changes": "their number", "about": "These values are gathered from the members' own records, and the series may have further members that aren't given here. A pair of members is compared in the methods that have both. The methods disagree on it if two put it in opposite orders, each by more than any stated margin, and it's otherwise too close to tell if one is within that margin. Signs are counted likewise. A percentage is null where the mean size is within the margin. Agreement between methods doesn't show that they're right.", "quantities": [{"quantity": "the energy to take up the last ligand from its acid, in eV", "methods_and_checks": ["A model of a step in thermal atomic layer etching. Materials and reagents are varied systematically, so this pair needn't be a known or workable etch. Each value is the energy of its equation's right side less the left, so a large positive one is a very unfavourable step. What isn't in square brackets is a gas. Each gas is the one written molecule, though some would condense or form dimers, as those of Al and Ga do strongly. Plane-wave PAW DFT, with no zero-point terms. Learned potentials proposed the structures, r²SCAN+rVV10 converged them, and any other method is a single point on those. RPBE has no dispersion term, so can put a state that dispersion binds, as it does a large adsorbed molecule, far too high. This sort missed our check against the temperatures at which chlorosilanes and TiCl₄ begin to etch fluoride powders, which tests only an order. Over 17 cases, the energy of an atom's whole removal from one flat face in r²SCAN+rVV10 put 28 of 38 like pairs (74%) in the measured order, where the mark was 75% and chance gives 50%. Those cases rest on seven slabs, and no other ligand or sort of surface was tested. With two or more ligands on the atom, one search alone can miss a far lower form. "], "members": [{"member": "1", "note": "[surface] + HBr → [Zn with 1 Br] + HF. The whole face can rebuild to a lower form.", "r²SCAN+rVV10": -0.77, "HSE06-D3(BJ)": -0.93, "rev-vdW-DF2": -0.72, "ωB97M-V": -0.76}, {"member": "2", "note": "[Zn with 1 Br] + HBr → [Zn with 2 Br] + HF. With 2 Br, 1 of the surface's own O has changed site. That state's energy includes this, on which the methods can differ much. With 2 Br, the Zn atom has moved 4.2 Å from its site, and is already partly removed. The whole face can rebuild to a lower form.", "r²SCAN+rVV10": -0.62, "ωB97M-V": -0.63}]}, {"quantity": "the energy for the atom to leave with its ligands, in eV", "methods_and_checks": ["A model of a step in thermal atomic layer etching. Materials and reagents are varied systematically, so this pair needn't be a known or workable etch. Each value is the energy of its equation's right side less the left, so a large positive one is a very unfavourable step. What isn't in square brackets is a gas. Each gas is the one written molecule, though some would condense or form dimers, as those of Al and Ga do strongly. Plane-wave PAW DFT, with no zero-point terms. Learned potentials proposed the structures, r²SCAN+rVV10 converged them, and any other method is a single point on those. RPBE has no dispersion term, so can put a state that dispersion binds, as it does a large adsorbed molecule, far too high. This sort missed our check against the temperatures at which chlorosilanes and TiCl₄ begin to etch fluoride powders, which tests only an order. Over 17 cases, the energy of an atom's whole removal from one flat face in r²SCAN+rVV10 put 28 of 38 like pairs (74%) in the measured order, where the mark was 75% and chance gives 50%. Those cases rest on seven slabs, and no other ligand or sort of surface was tested. With two or more ligands on the atom, one search alone can miss a far lower form. "], "members": [{"member": "1", "note": "[Zn with 1 Br] → [vacancy] + ZnFBr. Around the vacancy, 1 of the surface's own O has changed site. That state's energy includes this, on which the methods can differ much. The whole face can rebuild to a lower form.", "r²SCAN+rVV10": 2.69, "HSE06-D3(BJ)": 2.6, "rev-vdW-DF2": 2.16, "RPBE": 1.1, "ωB97M-V": 2.57}, {"member": "2", "note": "[Zn with 2 Br] → [vacancy] + ZnBr₂. With 2 Br, 1 of the surface's own O has changed site. That state's energy includes this, on which the methods can differ much. With 2 Br, the Zn atom has moved 4.2 Å from its site, and is already partly removed. Around the vacancy, 1 of the surface's own O has changed site. That state's energy includes this, on which the methods can differ much. The whole face can rebuild to a lower form.", "r²SCAN+rVV10": 2.5, "HSE06-D3(BJ)": 2.24, "rev-vdW-DF2": 1.76, "ωB97M-V": 2.36}]}, {"quantity": "the energy of the whole removal from this site, in eV", "methods_and_checks": ["A model of a step in thermal atomic layer etching. Materials and reagents are varied systematically, so this pair needn't be a known or workable etch. Each value is the energy of its equation's right side less the left, so a large positive one is a very unfavourable step. What isn't in square brackets is a gas. Each gas is the one written molecule, though some would condense or form dimers, as those of Al and Ga do strongly. Plane-wave PAW DFT, with no zero-point terms. Learned potentials proposed the structures, r²SCAN+rVV10 converged them, and any other method is a single point on those. RPBE has no dispersion term, so can put a state that dispersion binds, as it does a large adsorbed molecule, far too high. This sort missed our check against the temperatures at which chlorosilanes and TiCl₄ begin to etch fluoride powders, which tests only an order. Over 17 cases, the energy of an atom's whole removal from one flat face in r²SCAN+rVV10 put 28 of 38 like pairs (74%) in the measured order, where the mark was 75% and chance gives 50%. Those cases rest on seven slabs, and no other ligand or sort of surface was tested. With two or more ligands on the atom, one search alone can miss a far lower form. "], "members": [{"member": "1", "note": "[surface] + HBr → [vacancy] + ZnFBr + HF. Around the vacancy, 1 of the surface's own O has changed site. That state's energy includes this, on which the methods can differ much. The whole face can rebuild to a lower form.", "r²SCAN+rVV10": 1.92, "HSE06-D3(BJ)": 1.67, "rev-vdW-DF2": 1.43, "RPBE": 0.61, "ωB97M-V": 1.81}, {"member": "2", "note": "[surface] + 2 HBr → [vacancy] + ZnBr₂ + 2 HF. Around the vacancy, 1 of the surface's own O has changed site. That state's energy includes this, on which the methods can differ much. The whole face can rebuild to a lower form.", "r²SCAN+rVV10": 1.11, "HSE06-D3(BJ)": 0.76, "rev-vdW-DF2": 0.68, "RPBE": -0.15, "ωB97M-V": 0.97}], "agreement": {"margin": 0.03, "all methods but RPBE": {"on_each_member's_sign": {"agree": 2, "disagree": 0}, "on_each_pair's_order": {"agree": 1, "disagree": 0}}, "all methods": {"on_each_member's_sign": {"agree": 1, "disagree": 1}, "on_each_pair's_order": {"agree": 1, "disagree": 0}}, "HSE06-D3(BJ) against r²SCAN+rVV10": {"on_each_member's_sign": {"agree": 2, "disagree": 0}, "on_each_pair's_order": {"agree": 1, "disagree": 0}, "mean_difference": -0.3, "mean_absolute_difference_as_percent_of_the_mean_size": 19.8, "mean_absolute_difference_in_changes_between_members_as_percent_of_their_mean_size": 12.3}, "rev-vdW-DF2 against r²SCAN+rVV10": {"on_each_member's_sign": {"agree": 2, "disagree": 0}, "on_each_pair's_order": {"agree": 1, "disagree": 0}, "mean_difference": -0.46, "mean_absolute_difference_as_percent_of_the_mean_size": 30.4, "mean_absolute_difference_in_changes_between_members_as_percent_of_their_mean_size": 7.4}, "ωB97M-V against r²SCAN+rVV10": {"on_each_member's_sign": {"agree": 2, "disagree": 0}, "on_each_pair's_order": {"agree": 1, "disagree": 0}, "mean_difference": -0.125, "mean_absolute_difference_as_percent_of_the_mean_size": 8.3, "mean_absolute_difference_in_changes_between_members_as_percent_of_their_mean_size": 3.7}, "RPBE against r²SCAN+rVV10": {"on_each_member's_sign": {"agree": 1, "disagree": 1}, "on_each_pair's_order": {"agree": 1, "disagree": 0}, "mean_difference": -1.29, "mean_absolute_difference_as_percent_of_the_mean_size": 84.8, "mean_absolute_difference_in_changes_between_members_as_percent_of_their_mean_size": 6.2}}}, {"quantity": "the energy to take up the last ligand from another reagent, in eV", "methods_and_checks": ["A model of a step in thermal atomic layer etching. Materials and reagents are varied systematically, so this pair needn't be a known or workable etch. Each value is the energy of its equation's right side less the left, so a large positive one is a very unfavourable step. What isn't in square brackets is a gas. Each gas is the one written molecule, though some would condense or form dimers, as those of Al and Ga do strongly. Plane-wave PAW DFT, with no zero-point terms. Learned potentials proposed the structures, r²SCAN+rVV10 converged them, and any other method is a single point on those. RPBE has no dispersion term, so can put a state that dispersion binds, as it does a large adsorbed molecule, far too high. This sort missed our check against the temperatures at which chlorosilanes and TiCl₄ begin to etch fluoride powders, which tests only an order. Over 17 cases, the energy of an atom's whole removal from one flat face in r²SCAN+rVV10 put 28 of 38 like pairs (74%) in the measured order, where the mark was 75% and chance gives 50%. Those cases rest on seven slabs, and no other ligand or sort of surface was tested. With two or more ligands on the atom, one search alone can miss a far lower form. "], "members": [{"member": "1", "note": "[surface] + SiBr₄ → [Zn with 1 Br] + SiFBr₃. The whole face can rebuild to a lower form.", "r²SCAN+rVV10": -1.32, "HSE06-D3(BJ)": -1.34, "rev-vdW-DF2": -1.2, "RPBE": -0.95, "ωB97M-V": -1.3}, {"member": "2", "note": "[Zn with 1 Br] + SiBr₄ → [Zn with 2 Br] + SiFBr₃. With 2 Br, 1 of the surface's own O has changed site. That state's energy includes this, on which the methods can differ much. With 2 Br, the Zn atom has moved 4.2 Å from its site, and is already partly removed. The whole face can rebuild to a lower form.", "r²SCAN+rVV10": -1.17, "ωB97M-V": -1.16}]}, {"quantity": "the energy of the whole removal from this site by that reagent, in eV", "methods_and_checks": ["A model of a step in thermal atomic layer etching. Materials and reagents are varied systematically, so this pair needn't be a known or workable etch. Each value is the energy of its equation's right side less the left, so a large positive one is a very unfavourable step. What isn't in square brackets is a gas. Each gas is the one written molecule, though some would condense or form dimers, as those of Al and Ga do strongly. Plane-wave PAW DFT, with no zero-point terms. Learned potentials proposed the structures, r²SCAN+rVV10 converged them, and any other method is a single point on those. RPBE has no dispersion term, so can put a state that dispersion binds, as it does a large adsorbed molecule, far too high. This sort missed our check against the temperatures at which chlorosilanes and TiCl₄ begin to etch fluoride powders, which tests only an order. Over 17 cases, the energy of an atom's whole removal from one flat face in r²SCAN+rVV10 put 28 of 38 like pairs (74%) in the measured order, where the mark was 75% and chance gives 50%. Those cases rest on seven slabs, and no other ligand or sort of surface was tested. With two or more ligands on the atom, one search alone can miss a far lower form. "], "members": [{"member": "1", "note": "[surface] + SiBr₄ → [vacancy] + ZnFBr + SiFBr₃. Around the vacancy, 1 of the surface's own O has changed site. That state's energy includes this, on which the methods can differ much. The whole face can rebuild to a lower form.", "r²SCAN+rVV10": 1.38, "HSE06-D3(BJ)": 1.27, "rev-vdW-DF2": 0.95, "RPBE": 0.16, "ωB97M-V": 1.28}, {"member": "2", "note": "[surface] + 2 SiBr₄ → [vacancy] + ZnBr₂ + 2 SiFBr₃. Around the vacancy, 1 of the surface's own O has changed site. That state's energy includes this, on which the methods can differ much. The whole face can rebuild to a lower form.", "r²SCAN+rVV10": 0.01, "HSE06-D3(BJ)": -0.04, "rev-vdW-DF2": -0.28, "RPBE": -1.06, "ωB97M-V": -0.1}], "agreement": {"margin": 0.03, "all methods but RPBE": {"on_each_member's_sign": {"agree": 1, "disagree": 0, "too_close_to_tell": 1}, "on_each_pair's_order": {"agree": 1, "disagree": 0}}, "all methods": {"on_each_member's_sign": {"agree": 1, "disagree": 0, "too_close_to_tell": 1}, "on_each_pair's_order": {"agree": 1, "disagree": 0}}, "HSE06-D3(BJ) against r²SCAN+rVV10": {"on_each_member's_sign": {"agree": 1, "disagree": 0, "too_close_to_tell": 1}, "on_each_pair's_order": {"agree": 1, "disagree": 0}, "mean_difference": -0.08, "mean_absolute_difference_as_percent_of_the_mean_size": 11.5, "mean_absolute_difference_in_changes_between_members_as_percent_of_their_mean_size": 4.4}, "rev-vdW-DF2 against r²SCAN+rVV10": {"on_each_member's_sign": {"agree": 1, "disagree": 0, "too_close_to_tell": 1}, "on_each_pair's_order": {"agree": 1, "disagree": 0}, "mean_difference": -0.36, "mean_absolute_difference_as_percent_of_the_mean_size": 51.8, "mean_absolute_difference_in_changes_between_members_as_percent_of_their_mean_size": 10.2}, "ωB97M-V against r²SCAN+rVV10": {"on_each_member's_sign": {"agree": 1, "disagree": 0, "too_close_to_tell": 1}, "on_each_pair's_order": {"agree": 1, "disagree": 0}, "mean_difference": -0.105, "mean_absolute_difference_as_percent_of_the_mean_size": 15.1, "mean_absolute_difference_in_changes_between_members_as_percent_of_their_mean_size": 0.7}, "RPBE against r²SCAN+rVV10": {"on_each_member's_sign": {"agree": 1, "disagree": 0, "too_close_to_tell": 1}, "on_each_pair's_order": {"agree": 1, "disagree": 0}, "mean_difference": -1.15, "mean_absolute_difference_as_percent_of_the_mean_size": 164.7, "mean_absolute_difference_in_changes_between_members_as_percent_of_their_mean_size": 10.9}}}]}